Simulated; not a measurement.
{"formula": "YScPt4Ga2", "space_group": "P-6m2", "property": "relaxed structure and formation energy", "method": {"name": "r²SCAN", "program": "our DFT code", "known_error": "On alloys and other crystals with few anions or none in our tests, it missed measured formation enthalpies by 0.05 eV per atom and volumes by 1.5% on average. Its competing phases and elements may have used any of our builds. Put on one zero, their energies agreed within 0.13 meV per atom in nine of ten, but about one magnetic run in fifty ended in another state."}, "notes": ["A learned potential took the relaxation's first steps, and DFT finished it. No distortion of lower symmetry was looked for, except any that an order of spins or orbitals brings, so the crystal may be unstable against one.", "The values with spin–orbit coupling rest on a further run, with no atom moved. All the others leave it out. In our tests on six compounds, our DFT code and VASP differed by 0.01 eV per atom on average in the coupling's effect on the formation energy.", "The hull is built from a list of measured and predicted phases of these elements, in the same method. Most of those were relaxed by a learned potential and then loosely by DFT, which in a few left the potential's cell as it was.", "In our tests the cohesive energies of 22 transition metals missed by 0.4 eV per atom on average, and a compound carries its elements' errors in proportion.", "The states at the Fermi level are averaged over about 0.1 eV.", "A label such as Pt1 counts that element's sites, in the structure's order.", "Our list of phases has no other structure of this formula, so none was compared."], "structure": {"cell": {"a": 4.305, "c": 8.908}, "sites": [["Y", "1a", 0, 0, 0], ["Sc", "1d", "1/3", "2/3", 0.5], ["Pt", "2g", 0, 0, 0.3442], ["Pt", "2h", "1/3", "2/3", 0.1739], ["Ga", "2i", "2/3", "1/3", 0.2567]], "relaxed_in": "r²SCAN", "before_relaxation": {"source": "a calculated one from the Open Quantum Materials Database", "space_group": "P-6m2", "cell": {"a": 4.34, "c": 8.944}, "sites": [["Y", "1a", 0, 0, 0], ["Sc", "1d", "1/3", "2/3", 0.5], ["Pt", "2g", 0, 0, 0.3454], ["Pt", "2h", "1/3", "2/3", 0.172], ["Ga", "2i", "2/3", "1/3", 0.2543]]}}, "values": {"formation_energy_eV_per_atom": -1.115, "energy_above_hull_meV_per_atom": 20, "cohesive_energy_eV_per_atom": 5.68, "band_gap_eV": 0.0, "states_at_fermi_level_per_eV_per_atom": 0.5, "unenhanced_sommerfeld_coefficient_mJ_per_K2_per_mol_of_atoms": 1.17, "density_g_per_cm3": 12.24, "volume_Å3_per_atom": 17.87, "magnetic_order": "none", "formation_energy_with_spin_orbit_eV_per_atom": -1.087, "band_gap_with_spin_orbit_eV": 0.0, "states_at_fermi_level_with_spin_orbit_per_eV_per_atom": 0.51, "dimensions_of_bonding": 3, "is_polar": false, "nearest_neighbours_Å": {"Pt–Ga": 2.59, "Sc–Pt": 2.85, "Y–Pt": 2.93}, "neighbours": {"Y": "8 Pt (6 at 2.93 and 2 at 3.07 Å) and 6 Ga at 3.38 Å", "Sc": "8 Pt (6 at 2.85 and 2 at 2.90 Å) and 6 Ga at 3.30 Å", "Pt1": "3 Ga at 2.60 Å, 4 Pt (1 at 2.78 and 3 at 2.91 Å), 3 Sc at 2.85 Å and 1 Y at 3.07 Å", "Pt2": "3 Ga at 2.59 Å, 1 Sc at 2.90 Å, 4 Pt (3 at 2.91 and 1 at 3.10 Å) and 3 Y at 2.93 Å", "Ga": "6 Pt (3 at 2.59 and 3 at 2.60 Å), 3 Sc at 3.30 Å and 3 Y at 3.38 Å"}, "lowest_mixture_of_other_formulas": [{"formula": "Y6Pt13Ga4", "space_group": "Im-3m", "share_of_atoms": 0.479, "formation_energy_eV_per_atom": -1.173}, {"formula": "Sc4Pt7Ga6", "space_group": "Im-3m", "share_of_atoms": 0.472, "formation_energy_eV_per_atom": -1.093, "structure_is_from": "Alexandria"}, {"formula": "ScPt3", "space_group": "Pm-3m", "share_of_atoms": 0.028, "formation_energy_eV_per_atom": -1.119, "structure_is_from": "the Materials Project"}, {"formula": "ScPt2", "space_group": "I4_1/amd", "share_of_atoms": 0.021, "formation_energy_eV_per_atom": -1.218, "structure_is_from": "Alexandria"}], "energy_above_that_mixture_meV_per_atom": 20}, "notes_on_the_results": {"notes": ["The formation energy is relative to hcp Y (ferromagnetic in r²SCAN, unlike the real metal; the moments lower that metal by about 40 meV per Y atom), hcp Sc (ferromagnetic in r²SCAN, unlike the real metal; the moments lower that metal by about 40 meV per Sc atom), fcc Pt and α-Ga.", "No lower state came from starting with parallel spins."]}, "run_times": {"relaxation_and_ground_state": ["The learned potential PET-MAD, first guess at the structure, which DFT may not use (8 atoms): 12 s on 4 vCPUs (AMD EPYC).", "Our DFT code, r²SCAN single point, 5 runs (8 atoms): from 9 s (256 k-points, light settings) to 20 s (864 k-points) on 4 vCPUs (AMD EPYC), summing to 71 s.", "Our DFT code, r²SCAN relaxation (8 atoms, 405 k-points, 5 steps): 23 s on 4 vCPUs (AMD EPYC).", "Our DFT code, r²SCAN single point with band energies (8 atoms, 405 k-points, bands at 147 k-points): 29 s on 4 vCPUs (AMD EPYC).", "Our DFT code, r²SCAN single point with density of states (8 atoms, 196 k-points, 1,568-point k-mesh for the density of states): 21 s on 4 vCPUs (AMD EPYC).", "Our DFT code, r²SCAN+SOC single point with density of states (8 atoms, 196 k-points, 1,568-point k-mesh for the density of states): 22 s on 16 vCPUs (AMD EPYC).", "Together these used 16 vCPU-minutes."]}}